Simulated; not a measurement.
{"formula": "CrNiSi", "space_group": "Pnma", "property": "magnetic ground state among collinear orders", "method": {"name": "r²SCAN", "program": "dft", "known_error": "On metals of V to Ni other than oxides and halides in our tests, it told rightly whether a magnet has a net moment or is an antiferromagnet in 82 of 96, made strong magnets' net moments 14% too large on average, and gave moments to 13 of 22 that have no magnetic order."}, "notes": ["The moments are spins alone, and a site's is that within a sphere whose radius is about 0.4 of its atom's shortest bond.", "r²SCAN can give a metal moments that are too large, or that the real one lacks, and can choose the wrong order.", "r²SCAN's large moments on Cr made several metals' volumes over 5% too large in our tests."], "caution": "Some of these results are doubtful; see the notes after them.", "values": {"magnetic_order": "antiferromagnetic", "kind_of_order_is_decided_in_this_method": true, "net_moment_μB_per_formula_unit": 0.0, "site_moments_μB": {"Cr": [2.96, -2.96, 2.86, -2.86], "Ni": [0.26, -0.26, 0.0], "Si": [0.05, -0.05, 0.0]}, "list_of_orders": [{"order": "the ground state's order (spins opposed in half of the Cr–Cr pairs at 3.09 Å, all at 3.12 Å and half at 6.61 Å)", "energy_meV_per_magnetic_atom": -89}, {"order": "spins opposed in all of the Cr–Cr pairs at 3.09 Å, all at 3.12 Å and all at 6.61 Å", "energy_meV_per_magnetic_atom": -54}, {"order": "spins opposed in all of the Cr–Cr pairs at 3.09 Å, half at 3.12 Å and none at 6.61 Å", "energy_meV_per_magnetic_atom": -46}, {"order": "spins opposed in all of the Cr–Cr pairs at 3.09 Å, none at 3.12 Å and all at 6.61 Å", "energy_meV_per_magnetic_atom": -28}, {"order": "parallel spins", "energy_meV_per_magnetic_atom": 0}]}, "structure": {"cell": {"a": 5.879, "b": 3.684, "c": 6.809}, "sites": [["Cr", "4c", 0.0178, 0.25, 0.1773], ["Ni", "4c", 0.1541, 0.25, 0.5623], ["Si", "4c", 0.2741, 0.25, 0.8768]], "relaxed_in": "r²SCAN", "starting_structure": "a calculated one from the Materials Project"}, "ground_state": {"method": "r²SCAN", "program": "dft", "energy_above_hull_meV_per_atom": 0}, "notes_on_the_results": {"notes": ["By their coarse meshes of k-points, the list's energies can be several meV off.", "Spins are opposed in all of the Cr–Cr pairs at 3.04 Å and in half at 3.10 Å. The spins form (101) layers 1.6 to 2.9 Å apart, two up and two down.", "This is the lowest state found from 14 collinear starts. The list's distances and energies, per Cr, are from rougher runs with fewer k-points, on the structure relaxed from parallel spins. With the two compared states relaxed and with the full k-points, this state lies 102 meV per Cr below parallel spins. The list leaves out further states, from −26 up.", "In its magnetic order, a distortion shifts atoms by up to 0.02 Å, which is averaged out in the structure that is given."]}}